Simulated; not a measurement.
{"formula": "Zr2AgZn", "space_group": "P4/mmm", "property": "relaxed structure and formation energy", "method": {"name": "r²SCAN", "program": "dft", "known_error": "On alloys and other crystals with few anions or none in our tests, it missed measured formation enthalpies by 0.05 eV per atom and volumes by 1.5% on average. Its competing phases and elements may have used any of our builds. Put on one zero, their energies agreed within 0.13 meV per atom in nine of ten, but about one magnetic run in fifty ended in another state."}, "notes": ["A learned potential took the relaxation's first steps, and DFT finished it. No distortion of lower symmetry was looked for, except any that an order of spins or orbitals brings, so the crystal may be unstable against one.", "The hull is built from a list of measured and predicted phases of these elements, in the same method. Most of those were relaxed by a learned potential and then loosely by DFT, which in a few left the potential's cell as it was.", "In our tests the cohesive energies of 22 transition metals missed by 0.4 eV per atom on average, and a compound carries its elements' errors in proportion.", "The states at the Fermi level are averaged over about 0.1 eV.", "The formation energy is relative to ω-Zr (lower in r²SCAN than its usual form), fcc Ag and hcp Zn.", "Our list of phases has no other structure of this formula, so none was compared."], "structure": {"cell": {"a": 3.107, "c": 7.899}, "sites": [["Zr", "2g", 0, 0, 0.2638], ["Ag", "1c", 0.5, 0.5, 0], ["Zn", "1d", 0.5, 0.5, 0.5]], "relaxed_in": "r²SCAN", "before_relaxation": {"source": "a calculated one from the Alexandria database", "space_group": "P4/mmm", "cell": {"a": 3.128, "c": 7.94}, "sites": [["Zr", "2g", 0, 0, 0.2626], ["Ag", "1c", 0.5, 0.5, 0], ["Zn", "1d", 0.5, 0.5, 0.5]]}}, "values": {"formation_energy_eV_per_atom": -0.14, "energy_above_hull_meV_per_atom": 83, "cohesive_energy_eV_per_atom": 4.07, "band_gap_eV": 0.0, "states_at_fermi_level_per_eV_per_atom": 0.81, "unenhanced_sommerfeld_coefficient_mJ_per_K2_per_mol_of_atoms": 1.9, "density_g_per_cm3": 7.75, "volume_Å3_per_atom": 19.06, "magnetic_order": "none", "dimensions_of_bonding": 3, "is_polar": false, "nearest_neighbours_Å": {"Zr–Zn": 2.88, "Zr–Ag": 3.03}, "neighbours": {"Zr": "4 Zn at 2.88 Å, 4 Ag at 3.03 Å and 4 Zr at 3.11 Å [cuboctahedron]", "Ag": "8 Zr at 3.03 Å and 4 Ag at 3.11 Å [cuboctahedron]", "Zn": "8 Zr at 2.88 Å and 4 Zn at 3.11 Å [cuboctahedron]"}, "shortest_distances_of_other_pairs_Å": {"Ag–Zn": 3.95}, "lowest_mixture_of_other_formulas": [{"formula": "ZrAg", "space_group": "P4/nmm", "share_of_atoms": 0.5, "formation_energy_eV_per_atom": -0.123, "structure_is_from": "the Materials Project"}, {"formula": "ZrZn", "space_group": "Pm-3m", "share_of_atoms": 0.5, "formation_energy_eV_per_atom": -0.322, "structure_is_from": "the Materials Project"}], "energy_above_that_mixture_meV_per_atom": 83}, "notes_on_the_results": {"notes": ["No lower state came from starting with parallel or opposed spins."]}, "run_times": {"relaxation_and_ground_state": ["The learned potential PET-MAD, first guess at the structure, which DFT may not use (4 atoms): 10 s on 4 vCPUs (AMD EPYC).", "r²SCAN single point, 17 runs: from 5 s (4 atoms, 486 k-points, light settings) to 17 s (8 atoms, 256 k-points, spin-polarised, light settings) on 4 vCPUs (AMD EPYC), summing to 3.1 min.", "r²SCAN relaxation (4 atoms, 486 k-points, 6 steps): 11 s on 4 vCPUs (AMD EPYC).", "r²SCAN relaxation (4 atoms, 2,700 k-points, 5 steps): 11 s on 16 vCPUs (AMD EPYC).", "r²SCAN single point with band energies (4 atoms, 588 k-points, bands at 270 k-points): 8 s on 4 vCPUs (AMD EPYC).", "Together these used 17 vCPU-minutes."]}}